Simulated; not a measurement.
{"series": "Bi adatoms on faces of Al", "what_changes": "the face", "about": "These values are gathered from the members' own records, and the series may have further members that aren't given here. A pair of members is compared in the methods that have both. The methods disagree on it if two put it in opposite orders, each by more than any stated margin, and it's otherwise too close to tell if one is within that margin. Signs are counted likewise. A percentage is null where the mean size is within the margin. Agreement between methods doesn't show that they're right.", "quantities": [{"quantity": "barrier for hopping, in the easiest direction, in eV", "methods_and_checks": ["Plane-wave PAW in the DFT code. Sites and paths were searched on a learned potential that was corrected to each member's first method, and were converged in every semilocal one, while any hybrid's values are single points. A barrier for hopping is the highest saddle on the lowest route that was found from the adatom's lowest site to a copy of it, less that site's energy. On flat faces, mostly of metals, r²SCAN+rVV10's barriers have a median error of 26% against 87 measurements, which misses our mark of 20%."], "members": [{"member": "Al(100)", "r²SCAN+rVV10": 0.671, "PBEsol": 0.606, "RPBE": 0.568}, {"member": "Al(110)", "r²SCAN+rVV10": 0.68, "PBEsol": 0.622, "RPBE": 0.576}, {"member": "Al(111)", "r²SCAN+rVV10": 0.175, "PBEsol": 0.163, "RPBE": 0.18}], "agreement": {"margin": 0.02, "all methods": {"on_each_member's_sign": {"agree": 3, "disagree": 0}, "on_each_pair's_order": {"agree": 2, "disagree": 0, "too_close_to_tell": 1}}, "PBEsol against r²SCAN+rVV10": {"on_each_member's_sign": {"agree": 3, "disagree": 0}, "on_each_pair's_order": {"agree": 2, "disagree": 0, "too_close_to_tell": 1}, "mean_difference": -0.045, "mean_absolute_difference_as_percent_of_the_mean_size": 8.8, "mean_absolute_difference_in_changes_between_members_as_percent_of_their_mean_size": 10.5}, "RPBE against r²SCAN+rVV10": {"on_each_member's_sign": {"agree": 3, "disagree": 0}, "on_each_pair's_order": {"agree": 2, "disagree": 0, "too_close_to_tell": 1}, "mean_difference": -0.0673, "mean_absolute_difference_as_percent_of_the_mean_size": 13.9, "mean_absolute_difference_in_changes_between_members_as_percent_of_their_mean_size": 21.6}}}, {"quantity": "adsorption energy, in eV", "methods_and_checks": ["Plane-wave PAW in the DFT code. Sites and paths were searched on a learned potential that was corrected to each member's first method, and were converged in every semilocal one, while any hybrid's values are single points. An adsorption energy is from the clean slab and the free atom, and is negative where the atom binds. Against 26 measured adsorption energies of metal atoms, nearly all on metals, r²SCAN+rVV10's median error is 26% (0.53 eV; always guessing the measured median gives 15%), and it binds too strongly in 21. That misses our mark of 10%."], "members": [{"member": "Al(100)", "r²SCAN+rVV10": -3.311, "PBEsol": -3.668, "RPBE": -2.931}, {"member": "Al(110)", "r²SCAN+rVV10": -3.326, "PBEsol": -3.752, "RPBE": -2.931}, {"member": "Al(111)", "r²SCAN+rVV10": -2.852, "PBEsol": -3.237, "RPBE": -2.521}], "agreement": {"margin": 0.02, "all methods": {"on_each_member's_sign": {"agree": 3, "disagree": 0}, "on_each_pair's_order": {"agree": 2, "disagree": 0, "too_close_to_tell": 1}}, "PBEsol against r²SCAN+rVV10": {"on_each_member's_sign": {"agree": 3, "disagree": 0}, "on_each_pair's_order": {"agree": 2, "disagree": 0, "too_close_to_tell": 1}, "mean_difference": -0.389, "mean_absolute_difference_as_percent_of_the_mean_size": 12.3, "mean_absolute_difference_in_changes_between_members_as_percent_of_their_mean_size": 14.6}, "RPBE against r²SCAN+rVV10": {"on_each_member's_sign": {"agree": 3, "disagree": 0}, "on_each_pair's_order": {"agree": 2, "disagree": 0, "too_close_to_tell": 1}, "mean_difference": 0.369, "mean_absolute_difference_as_percent_of_the_mean_size": 11.7, "mean_absolute_difference_in_changes_between_members_as_percent_of_their_mean_size": 13.5}}}]}